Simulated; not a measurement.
{"formula": "Co2Rh3Pt2", "space_group": "Cmmm", "property": "magnetocrystalline anisotropy and orbital moments", "method": {"name": "r²SCAN with spin–orbit coupling, in the projected form, by second variation, summed by tetrahedra", "program": "dft", "known_error": "On 20 ferromagnetic metals in our tests, given their measured structures and orders, it had the measured easy direction for 16 and the anisotropy constant within a factor of two for 10, but another order can reverse its sign. r²SCAN has no unique form for spins that can tilt. On 60 random magnets with small cells, in the DFT code but with smearing, older PAW data and coarser k-meshes, the spin–orbit part in its multicollinear form, which we trust less, differed from the projected form's by a median of 21%, and had the other sign for 6. In the projected form, second variation came within 10% of self-consistent runs for 56 of the 58 of those that had both."}, "notes": ["These values belong to the calculated collinear order, which may well not be the real one, and another order would have others.", "The anisotropy is for 0 K, and includes the dipolar energy. We haven't tested the orbital moments against measurements.", "An element's sites are numbered as they come in the structure.", "The remaining notes are on the crystal's structure and ground state.", "r²SCAN puts the magnetic metals Cr, Fe and Co too low in energy beside many of their compounds, so one that has been made can seem unstable, most of all where that element is among its competing phases.", "r²SCAN can give a metal moments that are too large, or that the real one lacks, and can choose the wrong order."], "caution": "Some of these results are doubtful; see the notes after them.", "values": {"anisotropy_constant_MJ_per_m3": 0.17, "anisotropy_energy_meV_per_magnetic_atom": 0.051, "easy_axis": "c", "hard_axis": "a", "direction_is_clear_of_the_k_point_error": false, "orbital_moments_μB": {"spins along c": {"Co": 0.065, "Rh2": 0.051, "Pt": 0.088}, "spins along b": {"Co": 0.067, "Rh2": 0.043, "Pt": 0.073}}}, "structure": {"cell": {"a": 2.691, "b": 26.559, "c": 2.698}, "sites": [["Co", "4i", 0, 0.138, 0], ["Rh", "2a", 0, 0, 0], ["Rh", "4j", 0, 0.4281, 0.5], ["Pt", "4j", 0, 0.2949, 0.5]], "relaxed_in": "r²SCAN", "starting_structure": "a calculated one from the Alexandria database"}, "ground_state": {"method": "r²SCAN", "program": "dft", "energy_above_hull_meV_per_atom": 73, "magnetic_order": "antiferromagnetic"}, "notes_on_the_results": {"notes": ["In the calculated order, spins are parallel out to 7.19 Å, and opposed in all of the Co–Co pairs at 7.33 Å and in none at 7.62 Å. The real crystal's pattern can be another.", "Spin–orbit coupling is added to the collinear state by second variation. In r²SCAN the spin moments within atomic spheres are Co ±2.27, Rh2 ±0.69, Pt ±0.32 μB. The magnetic atoms are taken to be those of Co.", "The easiest direction comes out as c. Spins along b cost 0.051 meV per magnetic atom more, and along a, the hardest, 0.374. The barrier between the first two is K = 0.171 MJ/m³, to within about 0.171 from the k-points and how they are summed. K is too near its error, so which direction is easier isn't settled.", "In meV per magnetic atom, the energy along b less that along c is made of +0.011 from spin–orbit coupling in second variation with smearing, −0.074 from removing the smearing and +0.114 from the dipolar fields between the atoms (without a sample's shape). Half the change in each element's spin–orbit energy is Co +0.135, Rh −0.415, Pt +0.178. That splits what two elements cause together equally between them, and would add up to the first part if second order were exact. Here the shares add up to −0.102, which is far from it, so they are at best a rough guide to which element causes the anisotropy.", "Orbital moments are means over a site's atoms, projected on orthogonalised (Löwdin) atomic orbitals, in second variation, and positive where parallel to the atom's spin.", "The elements' parts nearly cancel, so second variation may be far off a self-consistent result.", "The dipolar part is summed over the spin density of the run without spin–orbit coupling. It leaves out each atom's field on itself, taking an atom to be all the points that lie nearest to it.", "In its projected form, r²SCAN sees the spin density only along the direction that is being tested, so a tilt of the spins away from that direction has no exchange field.", "The finest k-mesh has 5,292 points. The directions' energies are summed on it by tetrahedra, which have no smearing but converge more slowly with the k-mesh. The density, the spin and orbital moments and the elements' shares have a Gaussian smearing of 0.1 eV. The PAW data and the cutoff, of 627 eV, are the defaults of the DFT code."]}, "run_times": {"this_property": ["r²SCAN single point (14 atoms, 196 k-points, spin-polarised): 2.9 min on 8 vCPUs (Intel Xeon).", "NumPy and SciPy, dipolar sum over the spin density: 15 s on 8 vCPUs (Intel Xeon).", "r²SCAN single point with force-theorem magnetic anisotropy, continued from the converged state, 3 runs (14 atoms, 196 k-points, spin-polarised): from 6.9 min to 36 min (5,292-point k-mesh for the non-self-consistent bands) on 8 vCPUs (Intel Xeon), summing to 63 min.", "Together these used 8.9 vCPU-hours."]}}